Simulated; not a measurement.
{"formula": "ScHfZnGa", "space_group": "P4mm", "property": "relaxed structure and formation energy", "method": {"name": "r²SCAN", "program": "dft", "known_error": "On alloys and other crystals with few anions or none in our tests, it missed measured formation enthalpies by 0.05 eV per atom and volumes by 1.5% on average. Its competing phases and elements may have used any of our builds. Put on one zero, their energies agreed within 0.13 meV per atom in nine of ten, but about one magnetic run in fifty ended in another state."}, "notes": ["A learned potential took the relaxation's first steps, and DFT finished it. No distortion of lower symmetry was looked for, except any that an order of spins or orbitals brings, so the crystal may be unstable against one.", "The values with spin–orbit coupling rest on a further run, with no atom moved and the spins started along c. All the others leave it out.", "The hull is built from a list of measured and predicted phases of these elements, in the same method. Most of those were relaxed by a learned potential and then loosely by DFT, which in a few left the potential's cell as it was.", "In our tests the cohesive energies of 22 transition metals missed by 0.4 eV per atom on average, and a compound carries its elements' errors in proportion.", "The states at the Fermi level are averaged over about 0.1 eV.", "Our list of phases has no other structure of this formula, so none was compared."], "caution": "Some of these results are doubtful; see the notes after them.", "structure": {"cell": {"a": 3.285, "c": 6.692}, "sites": [["Sc", "1a", 0, 0, 0], ["Hf", "1a", 0, 0, 0.4936], ["Zn", "1b", 0.5, 0.5, 0.2466], ["Ga", "1b", 0.5, 0.5, 0.7486]], "relaxed_in": "r²SCAN", "before_relaxation": {"source": "a calculated one from the Alexandria database", "space_group": "P4mm", "cell": {"a": 3.299, "c": 6.758}, "sites": [["Sc", "1a", 0, 0, 0], ["Hf", "1a", 0, 0, 0.4948], ["Zn", "1b", 0.5, 0.5, 0.2467], ["Ga", "1b", 0.5, 0.5, 0.7494]]}}, "values": {"formation_energy_eV_per_atom": -0.431, "energy_above_hull_meV_per_atom": 82, "cohesive_energy_eV_per_atom": 4.11, "band_gap_eV": 0.0, "states_at_fermi_level_per_eV_per_atom": 0.25, "unenhanced_sommerfeld_coefficient_mJ_per_K2_per_mol_of_atoms": 0.59, "density_g_per_cm3": 8.24, "volume_Å3_per_atom": 18.05, "magnetic_order": "ferromagnetic", "kind_of_order_is_decided_in_this_method": false, "net_moment_μB_per_formula_unit": 0.08, "formation_energy_with_spin_orbit_eV_per_atom": -0.431, "band_gap_with_spin_orbit_eV": 0.0, "states_at_fermi_level_with_spin_orbit_per_eV_per_atom": 0.25, "dimensions_of_bonding": 3, "is_polar": true, "nearest_neighbours_Å": {"Hf–Zn": 2.85, "Sc–Zn": 2.85, "Sc–Ga": 2.87}, "neighbours": {"Sc": "4 Zn at 2.85 Å, 4 Ga at 2.87 Å, 4 Sc at 3.28 Å and 2 Hf at 3.30 and 3.39 Å", "Hf": "4 Zn at 2.85 Å, 4 Ga at 2.88 Å, 4 Hf at 3.28 Å and 2 Sc at 3.30 and 3.39 Å", "Zn": "4 Sc at 2.85 Å, 4 Hf at 2.85 Å, 4 Zn at 3.28 Å and 2 Ga at 3.33 and 3.36 Å", "Ga": "4 Sc at 2.87 Å, 4 Hf at 2.88 Å, 4 Ga at 3.28 Å and 2 Zn at 3.33 and 3.36 Å"}, "lowest_mixture_of_other_formulas": [{"formula": "Hf5Ga3", "space_group": "P6_3/mcm", "share_of_atoms": 0.4, "formation_energy_eV_per_atom": -0.513, "structure_is_from": "the Materials Project"}, {"formula": "ScZn", "space_group": "Pm-3m", "share_of_atoms": 0.3, "formation_energy_eV_per_atom": -0.407, "structure_is_from": "the Materials Project"}, {"formula": "ScZnGa", "space_group": "P6_3mc", "share_of_atoms": 0.3, "formation_energy_eV_per_atom": -0.617, "structure_is_from": "our own calculations"}], "energy_above_that_mixture_meV_per_atom": 82}, "notes_on_the_results": {"notes": ["The formation energy is relative to hcp Sc (ferromagnetic in r²SCAN, unlike the real metal; the moments lower that metal by about 40 meV per Sc atom), hcp Hf, hcp Zn and α-Ga.", "The magnetic order is undecided, since the lowest states are too close to rank with confidence. DFT often gives a metal weak moments that the real one lacks, so this one's may not be real.", "Its electrons could fill whole bands, but these overlap the next by at least 1.08 eV."]}, "run_times": {"relaxation_and_ground_state": ["The learned potential PET-MAD, first guess at the structure, which DFT may not use (4 atoms): 12 s on 4 vCPUs (AMD EPYC).", "r²SCAN single point, 10 runs: from 7 s (4 atoms, 432 k-points, light settings) to 71 s (8 atoms, 216 k-points, spin-polarised, light settings) on 4 vCPUs, summing to 3.4 min.", "r²SCAN relaxation (4 atoms, 512 k-points, spin-polarised, 7 steps): 43 s on 4 vCPUs (Intel Xeon).", "r²SCAN relaxation, 2 runs (4 atoms, 2,744 k-points, 6 steps): 14 s and 40 s (spin-polarised) on 16 vCPUs.", "r²SCAN single point with band energies (4 atoms, 2,744 k-points, bands at 269 k-points, spin-polarised): 19 s on 16 vCPUs (Intel Xeon).", "r²SCAN single point with density of states (4 atoms, 2,000 k-points, spin-polarised): 36 s on 4 vCPUs (AMD EPYC).", "r²SCAN+SOC single point with density of states (4 atoms, 2,000 k-points): 62 s on 16 vCPUs (Intel Xeon).", "Together these used 56 vCPU-minutes."]}}